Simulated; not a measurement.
{"formula": "FeS2O6", "space_group": "P-1", "property": "infrared spectrum", "method": {"name": "r²SCAN+U (U = 2.5 eV on Fe), from the harmonic vibrations at Γ and the Born charges, with those charges from Berry phases, and with the electronic permittivity in HSE06", "program": "dft", "known_error": "In our tests of r²SCAN on 200 measured infrared and Raman lines of 41 crystals, half of the frequencies were within 1.6% and nine in ten within 7%, soft ones worst, but no intensity was compared with a measurement; none of those tests was on a magnet."}, "notes": ["In our tests HSE06's electronic permittivity was 5% below the measured one in MnO, and 7 to 25% below PBEsol+U's in four oxides.", "By symmetry, the optical modes are 27Ag, seen in Raman spectra alone; and 24Au, seen in infrared spectra alone.", "Only a few kinds of bond are examined in naming a mode's motion, so it may also stretch others.", "The lines are at their harmonic, transverse frequencies. Stability away from Γ wasn't calculated. Intensities are areas, averaged over directions and for a mole of the formula as it's written. A relative one has the largest as 100, and is null where symmetry forbids the line. Only the main shares of the kinetic energy are given.", "The remaining notes are on the crystal's structure and ground state.", "In our tests on oxides, the gap in r²SCAN with a U missed measured ones by 0.5 eV on average, and was about as often too wide as too narrow.", "r²SCAN+U can choose the wrong magnetic order, or give one to a crystal that really has none."], "values": {"infrared_active_lines": 24, "strongest_line_cm-1": 1193, "its_intensity_km_per_mol": 1122, "total_intensity_km_per_mol": 5644, "highest_polar_longitudinal_frequency_cm-1": 1282, "lines": [{"frequency_cm-1": 77, "symmetry": "Ag", "relative_intensity": null, "raman_active": true, "kinetic_energy": "Fe 43%, O 43%"}, {"frequency_cm-1": 92, "symmetry": "Ag", "relative_intensity": null, "raman_active": true, "kinetic_energy": "O 67%, S 28%"}, {"frequency_cm-1": 99, "symmetry": "Ag", "relative_intensity": null, "raman_active": true, "kinetic_energy": "O 66%, S 25%", "motion": "shifts SO₄ groups"}, {"frequency_cm-1": 111, "symmetry": "Au", "relative_intensity": 0, "raman_active": false, "kinetic_energy": "O 62%, S 20%, Fe 18%"}, {"frequency_cm-1": 116, "symmetry": "Ag", "relative_intensity": null, "raman_active": true, "kinetic_energy": "O 63%, S 35%"}, {"frequency_cm-1": 119, "symmetry": "Au", "relative_intensity": 6, "raman_active": false, "kinetic_energy": "O 66%, Fe 20%"}, {"frequency_cm-1": 121, "symmetry": "Ag", "relative_intensity": null, "raman_active": true, "kinetic_energy": "O 54%, Fe 23%, S 23%"}, {"frequency_cm-1": 137, "symmetry": "Au", "relative_intensity": 2, "raman_active": false, "kinetic_energy": "O 68%, S 22%"}, {"frequency_cm-1": 141, "symmetry": "Ag", "relative_intensity": null, "raman_active": true, "kinetic_energy": "Fe 48%, O 37%, S 15%"}, {"frequency_cm-1": 142, "symmetry": "Au", "relative_intensity": 4, "raman_active": false, "kinetic_energy": "O 78%", "motion": "turns SO₄ groups"}, {"frequency_cm-1": 147, "symmetry": "Ag", "relative_intensity": null, "raman_active": true, "kinetic_energy": "O 48%, Fe 45%"}, {"frequency_cm-1": 161, "symmetry": "Au", "relative_intensity": 2, "raman_active": false, "kinetic_energy": "O 76%", "motion": "turns SO₂ groups"}, {"frequency_cm-1": 166, "symmetry": "Ag", "relative_intensity": null, "raman_active": true, "kinetic_energy": "O 66%, S 31%"}, {"frequency_cm-1": 184, "symmetry": "Ag", "relative_intensity": null, "raman_active": true, "kinetic_energy": "O 80%", "motion": "turns SO₂ groups"}, {"frequency_cm-1": 199, "symmetry": "Au", "relative_intensity": 5, "raman_active": false, "kinetic_energy": "O 51%, Fe 28%, S 21%"}, {"frequency_cm-1": 220, "symmetry": "Au", "relative_intensity": 9, "raman_active": false, "kinetic_energy": "O 64%, Fe 25%"}, {"frequency_cm-1": 226, "symmetry": "Ag", "relative_intensity": null, "raman_active": true, "kinetic_energy": "O 79%, Fe 15%"}, {"frequency_cm-1": 229, "symmetry": "Au", "relative_intensity": 8, "raman_active": false, "kinetic_energy": "O 62%, Fe 34%"}, {"frequency_cm-1": 240, "symmetry": "Ag", "relative_intensity": null, "raman_active": true, "kinetic_energy": "O 50%, Fe 38%", "motion": "stretches Fe–O"}, {"frequency_cm-1": 293, "symmetry": "Au", "relative_intensity": 8, "raman_active": false, "kinetic_energy": "O 54%, S 32%"}, {"frequency_cm-1": 295, "symmetry": "Ag", "relative_intensity": null, "raman_active": true, "kinetic_energy": "O 56%, S 25%, Fe 19%", "motion": "stretches Fe–O"}, {"frequency_cm-1": 305, "symmetry": "Au", "relative_intensity": 18, "raman_active": false, "kinetic_energy": "O 58%, Fe 36%", "motion": "stretches Fe–O"}, {"frequency_cm-1": 310, "symmetry": "Ag", "relative_intensity": null, "raman_active": true, "kinetic_energy": "O 58%, Fe 33%", "motion": "stretches Fe–O"}, {"frequency_cm-1": 335, "symmetry": "Au", "relative_intensity": 4, "raman_active": false, "kinetic_energy": "O 72%, S 22%"}, {"frequency_cm-1": 338, "symmetry": "Ag", "relative_intensity": null, "raman_active": true, "kinetic_energy": "O 77%, S 21%", "motion": "turns SO₂ groups"}, {"frequency_cm-1": 394, "symmetry": "Ag", "relative_intensity": null, "raman_active": true, "kinetic_energy": "O 85%", "motion": "bends SO₄ groups"}, {"frequency_cm-1": 394, "symmetry": "Au", "relative_intensity": 12, "raman_active": false, "kinetic_energy": "O 86%", "motion": "bends SO₄ groups"}, {"frequency_cm-1": 460, "symmetry": "Au", "relative_intensity": 38, "raman_active": false, "kinetic_energy": "O 78%, S 22%"}, {"frequency_cm-1": 470, "symmetry": "Ag", "relative_intensity": null, "raman_active": true, "kinetic_energy": "O 76%, S 24%"}, {"frequency_cm-1": 485, "symmetry": "Ag", "relative_intensity": null, "raman_active": true, "kinetic_energy": "O 96%", "motion": "bends SO₄ groups"}, {"frequency_cm-1": 497, "symmetry": "Au", "relative_intensity": 1, "raman_active": false, "kinetic_energy": "O 95%", "motion": "bends SO₄ groups"}, {"frequency_cm-1": 558, "symmetry": "Au", "relative_intensity": 3, "raman_active": false, "kinetic_energy": "O 72%, S 27%", "motion": "bends SO₂ groups"}, {"frequency_cm-1": 562, "symmetry": "Ag", "relative_intensity": null, "raman_active": true, "kinetic_energy": "O 73%, S 27%", "motion": "bends SO₂ groups"}, {"frequency_cm-1": 595, "symmetry": "Au", "relative_intensity": 9, "raman_active": false, "kinetic_energy": "O 74%, S 25%", "motion": "bends SO₄ groups"}, {"frequency_cm-1": 600, "symmetry": "Ag", "relative_intensity": null, "raman_active": true, "kinetic_energy": "O 74%, S 25%", "motion": "bends SO₄ groups"}, {"frequency_cm-1": 618, "symmetry": "Au", "relative_intensity": 6, "raman_active": false, "kinetic_energy": "O 73%, S 26%", "motion": "bends SO₄ groups"}, {"frequency_cm-1": 624, "symmetry": "Au", "relative_intensity": 12, "raman_active": false, "kinetic_energy": "O 83%, S 16%", "motion": "bends SO₄ groups"}, {"frequency_cm-1": 626, "symmetry": "Ag", "relative_intensity": null, "raman_active": true, "kinetic_energy": "O 83%, S 16%", "motion": "bends SO₄ groups"}, {"frequency_cm-1": 628, "symmetry": "Ag", "relative_intensity": null, "raman_active": true, "kinetic_energy": "O 76%, S 24%", "motion": "bends SO₄ groups"}, {"frequency_cm-1": 827, "symmetry": "Au", "relative_intensity": 63, "raman_active": false, "kinetic_energy": "O 63%, S 37%", "motion": "stretches S–O"}, {"frequency_cm-1": 831, "symmetry": "Ag", "relative_intensity": null, "raman_active": true, "kinetic_energy": "O 62%, S 38%", "motion": "stretches S–O"}, {"frequency_cm-1": 989, "symmetry": "Au", "relative_intensity": 44, "raman_active": false, "kinetic_energy": "O 71%, S 29%", "motion": "stretches S–O"}, {"frequency_cm-1": 1013, "symmetry": "Ag", "relative_intensity": null, "raman_active": true, "kinetic_energy": "O 78%, S 22%", "motion": "stretches S–O"}, {"frequency_cm-1": 1064, "symmetry": "Au", "relative_intensity": 35, "raman_active": false, "kinetic_energy": "O 85%, S 15%", "motion": "stretches S–O"}, {"frequency_cm-1": 1080, "symmetry": "Ag", "relative_intensity": null, "raman_active": true, "kinetic_energy": "O 79%, S 21%", "motion": "stretches S–O"}, {"frequency_cm-1": 1166, "symmetry": "Au", "relative_intensity": 69, "raman_active": false, "kinetic_energy": "O 64%, S 36%", "motion": "stretches S–O"}, {"frequency_cm-1": 1168, "symmetry": "Ag", "relative_intensity": null, "raman_active": true, "kinetic_energy": "O 62%, S 38%", "motion": "stretches S–O"}, {"frequency_cm-1": 1182, "symmetry": "Ag", "relative_intensity": null, "raman_active": true, "kinetic_energy": "O 58%, S 42%", "motion": "stretches S–O antisymmetrically"}, {"frequency_cm-1": 1193, "symmetry": "Au", "relative_intensity": 100, "raman_active": false, "kinetic_energy": "O 56%, S 44%", "motion": "stretches S–O antisymmetrically"}, {"frequency_cm-1": 1199, "symmetry": "Ag", "relative_intensity": null, "raman_active": true, "kinetic_energy": "O 55%, S 45%", "motion": "stretches S–O antisymmetrically"}, {"frequency_cm-1": 1222, "symmetry": "Au", "relative_intensity": 46, "raman_active": false, "kinetic_energy": "O 58%, S 42%", "motion": "stretches S–O antisymmetrically"}]}, "structure": {"cell": {"a": 6.4, "b": 6.517, "c": 6.79, "alpha": 94.1, "beta": 113.14, "gamma": 90.17}, "sites": [["Fe", "2i", 0.1126, 0.3531, 0.2089], ["S", "2i", 0.0712, 0.8602, 0.2977], ["S", "2i", 0.3385, 0.6282, 0.6704], ["O", "2i", 0.0383, 0.6727, 0.144], ["O", "2i", 0.1678, 0.0292, 0.2264], ["O", "2i", 0.2036, 0.7051, 0.7891], ["O", "2i", 0.2457, 0.4326, 0.5461], ["O", "2i", 0.3372, 0.7906, 0.5126], ["O", "2i", 0.4228, 0.3817, 0.1864]], "relaxed_in": "r²SCAN+U (U = 2.5 eV on Fe)", "starting_structure": "a calculated one from the Alexandria database"}, "ground_state": {"method": "r²SCAN+U", "program": "dft", "energy_above_hull_meV_per_atom": 71, "magnetic_order": "antiferromagnetic"}, "notes_on_the_results": {"notes": ["The Born charges, as means over directions and each element's atoms, are 2.55 for Fe, 3.14 for S and −1.47 for O. A line's dipole needn't follow from the mean Born charges, since their principal values run from 1.33 to 4.03 for S and from −3.18 to −0.50 for O."]}, "run_times": {"this_property": ["r²SCAN+U finite-difference Γ-point phonons with their ground state (36 atoms, 18 k-points, spin-polarised): 2.0 h on 16 vCPUs (AMD EPYC).", "r²SCAN+U single point with Berry-phase polarisation, 55 runs (36 atoms, 36 k-points, spin-polarised): 22 to 60 s each on 16 vCPUs, summing to 44 min.", "HSE06 single point (36 atoms, 6 k-points, spin-polarised): 7.6 min on 16 vCPUs (AMD EPYC).", "HSE06 DFPT permittivity and Born charges with their ground state (36 atoms, 6 k-points, further k-points of its own for the field's response, spin-polarised): 5.9 min on 32 vCPUs (AMD EPYC).", "Together these used 48 vCPU-hours."]}}